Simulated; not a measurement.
{"formula": "Lu5Y3O12", "space_group": "I2_12_12_1", "property": "second-order optical susceptibility", "method": {"name": "r²SCAN perturbation theory to third order, for the electrons at low frequency with the ions held", "program": "The DFT code, with our own scripts for the figures over directions", "known_error": "In our tests on 17 crystals with gaps over 1.5 eV in r²SCAN, a main entry was typically 15% from the one measured with infrared light and at worst 3 times it, in NaNO₂, and small entries were far rougher."}, "notes": ["The response has local fields but no excitons, and keeps r²SCAN's own gap, which is about 4.4 eV on its k-mesh, though a mesh can miss the band edges.", "d is half of χ⁽²⁾, in Voigt's notation with x, y and z along a, b and c. Symmetry, and Kleinman's at low frequency, gives the entries that aren't listed, and all change sign in the inverted crystal.", "A powder's d is Kurtz and Perry's root mean square over orientations, which ignores phase matching. The largest d is a size, without its sign.", "Miller's ratio is the powder's d over the cube of the mean linear susceptibility.", "A direction in square brackets is a lattice vector's.", "The remaining notes are on the crystal's structure and ground state.", "The gap in r²SCAN is typically 20 to 30% too narrow, by our tests."], "values": {"powder_d_pm_per_V": 0.12, "largest_d_with_pump_and_harmonic_polarised_alike_pm_per_V": 0.17, "light_polarised_for_that_d": "along [111]", "d_pm_per_V": {"d14": 0.15}, "refractive_indices_for_light_polarised": {"along a": 1.954, "along b": 1.955, "along c": 1.956}, "miller_ratio_pm_per_V": 0.006}, "structure": {"cell": {"a": 10.451, "b": 10.452, "c": 10.448}, "sites": [["Lu", "4a", 0.2169, 0, 0.25], ["Lu", "4a", 0.7183, 0, 0.25], ["Lu", "4b", 0.25, 0.7181, 0], ["Lu", "4c", 0, 0.25, 0.2828], ["Lu", "4c", 0, 0.25, 0.7809], ["Y", "4b", 0.25, 0.2187, 0], ["Y", "8d", -0.0003, 0.4983, 0.501], ["O", "8d", 0.0966, 0.141, 0.1317], ["O", "8d", 0.1002, 0.3556, 0.6301], ["O", "8d", 0.1302, 0.0993, 0.8552], ["O", "8d", 0.1306, 0.4003, 0.357], ["O", "8d", 0.1412, 0.3717, 0.8986], ["O", "8d", 0.1436, 0.1307, 0.4006]], "relaxed_in": "r²SCAN", "starting_structure": "a guess, made by putting other elements into another crystal's structure, and relaxing or resizing it with learned potentials"}, "ground_state": {"method": "r²SCAN", "program": "dft", "energy_above_hull_meV_per_atom": 2, "magnetic_order": "none"}, "run_times": {"this_property": ["r²SCAN DFPT Raman tensors and χ⁽²⁾ with their ground state (40 atoms, 2×2×2 k-mesh, 3×3×3 k-mesh for the density and further k-points of its own for the field's response): 6.7 min on 16 vCPUs (Intel Xeon)."]}}